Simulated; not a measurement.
{"property": "adsorption energy", "adsorbate": "F", "adsorbate_name": "fluorine atom", "adsorbate_formula": "F", "surface": "bare TaC(100)", "series": ["Adsorption of single atoms on bare TaC(100), changing the element", "Adsorption of the radicals CH3, NH2, OH and F on bare TaC(100), changing the element", "Adsorption of F on the bare (100) faces of cubic nitrides and carbides, changing the compound"], "definition": "The energy of the slab with one adsorbate, less those of the relaxed clean slab and the free adsorbate, so that a negative one means binding. It has no zero-point, thermal or spin–orbit term.", "method": "Plane-wave PAW DFT, with a dipole correction and Gaussian smearing of 0.2 eV, extrapolated to none. r²SCAN+rVV10 relaxed the slabs at a cutoff of 570 eV with a shifted 3×3 mesh, and their energies are single points with a shifted 4×4 mesh. rev-vdW-DF2, vdW-DF2 and RPBE each relaxed the lowest structure and its references again, with no search of its own (so a looser form may be lower in it) and with the slab scaled to its own lattice, at 510 eV (570 for vdW-DF2). The free adsorbate is in a box, at Γ with 0.01 eV of smearing. The DFT code's cutoffs are the middle of a smooth edge, and its single points have its search for lower electronic states. The slab's runs have no spin, and that with the adsorbate was tested for a magnetic state.", "slab": "The slab was cut from the bulk crystal, with 4 atomic layers. The lowest 2 are held at the bulk's places. Its cell has 52 Ta and 52 C, and one adsorbate on one side, which is 0.78 per nm².", "search": "The learned potential PET-MAD with D3 and another learned potential proposed poses from 128 starts and 8 further moves. DFT took a few steps in 6 trials, and went on to relax 3. The search didn't look for reactions with the surface or for sites beneath it, which may lie lower. Starts were put in contact, so a barrier may lie between the gas and a structure here.", "known_errors": "Against 5 measured energies of small molecules on RuO₂, IrO₂ and TiN, r²SCAN+rVV10 failed our check. It missed them by 0.47 eV on average (41% of their mean), mostly binding too strongly. The other methods' errors in the energies were 31% in rev-vdW-DF2, 17% in vdW-DF2 and 36% in RPBE. None of those adsorbates had F. Against the RPA on its own structures, on Cu, Ru, Mo and TiN, r²SCAN+rVV10 bound molecules more strongly by 0.42 eV on average (44%, in 38 cases), and atoms and radicals by 0.45 eV (12%, in 17). rev-vdW-DF2 did so by 21% and 13%. In 70 random cases, two searches that were at least as thorough as this one differed by over 0.05 eV in five (by up to 1.2 eV, or about 50%), and in a sixth only one of them found a minimum with the molecule whole. So a lower structure is missed in a few per cent or more. In 25 cases, 1.3 to 2 times the area moved the energy by 0.02 eV on average (1%), and 0.19 at most. On ten metallic faces two more held layers moved CO's and O's energies by 0.06 eV on average (2%), and by 0.13 at most.", "adsorption_energy_eV": {"r²SCAN+rVV10": -5.46, "rev-vdW-DF2": -5.49, "vdW-DF2": -5.41, "RPBE": -5.08}, "agreement": "The 4 functionals agree on the sign. They span 0.41 eV, or 8% of r²SCAN+rVV10's value.", "the_same_from_half_of_F2_eV": {"r²SCAN+rVV10": -4.6, "rev-vdW-DF2": -4.3, "vdW-DF2": -4.49, "RPBE": -4.1}, "in_r²SCAN+rVV10": {"geometry": {"about": "A bond here is a distance within 0.4 Å of the sum of two covalent radii, or 0.3 Å with H.", "binding": "It is bonded to 1 Ta of the surface.", "bonds_to_the_surface": {"adsorbate F to surface Ta (which had 5 C among its neighbours)": {"ang": [1.9], "bond_index_ICOBI": [0.77]}}, "height_of_its_lowest_F_over_the_outermost_C_and_Ta_ang": 2.1, "largest_move_in_the_slab_but_for_H_ang": {"Ta": 0.29}, "shortest_distance_to_its_periodic_images_ang": 11.35}, "parts_of_the_energy_eV": {"straining_the_slab": 0.65, "joining_the_two_in_those_shapes": -6.11}, "rVV10's_term_within_the_whole_eV": -0.05, "bader_charges_e": {"net_on_the_adsorbate's_atoms": -0.7, "at_its_closest_bonds_before_and_after": {"surface Ta (which had 5 C among its neighbours)": [1.98, 2.35]}}, "work_function_clean_and_covered_eV": [3.62, 3.96], "d_band_centre_of_the_clean_site_from_the_fermi_level_eV": {"Ta": 0.38}, "moments_muB": {"free_adsorbate": 1.0, "clean_slab": 0.0, "slab_with_the_adsorbate": 0.0, "of_which_on_the_adsorbate_by_hirshfeld": 0.0}, "vibrations": {"about": "Harmonic and unscaled. The slab is fixed. Modes against the surface are rough, and those under 100 cm⁻¹ aren't listed.", "adsorbed_per_cm": [570, 155, 155], "change_of_zero_point_energy_on_adsorption_eV": 0.05}, "structure": {"about": "In Å, from the slab's nearest atom, with z along the outward normal.", "cell_ang": [[11.354, 0.0, 0.0], [0.0, 11.354, 0.0], [0.0, 0.0, 24.0]], "adsorbate": ["F 0.00 0.00 1.90"], "nearest_atoms_of_the_slab": ["Ta 0.00 0.00 0.00", "C 2.19 0.44 -0.14", "C -0.44 2.19 -0.14", "C 0.44 -2.19 -0.14", "C -2.19 -0.44 -0.14", "Ta 1.75 2.63 -0.29", "Ta 2.63 -1.75 -0.29", "Ta -1.75 -2.63 -0.29", "Ta -2.63 1.75 -0.29", "C 0.00 0.00 -2.33"]}}, "as_the_other_functionals_relaxed_it": {"rev-vdW-DF2": {"lattice_longer_by_percent": 0.2, "bond_from_its_F_to_Ta_ang": 1.92}, "vdW-DF2": {"lattice_longer_by_percent": 2.3, "bond_from_its_F_to_Ta_ang": 1.95}, "RPBE": {"lattice_longer_by_percent": 0.9, "bond_from_its_F_to_Ta_ang": 1.94}}, "orbital_levels_from_the_vacuum_eV": {"about": "An empty level within 1.2 eV of the vacuum is left out.", "r²SCAN+rVV10": {"free_adsorbate": {"highest_filled": -10.74, "lowest_empty": -8.07}}}, "runs_below": "They are those on the slab with its adsorbate, and any that ran out of memory. The references' had like inputs, and are left out with their warnings. The first steps were stopped after six on purpose, which the DFT code can call a failure.", "run_times": ["run in the DFT code that needed more memory, 9 runs: 276 to 778 s each on 8 vCPUs (AMD EPYC).", "relaxations with a learned potential, and not DFT (105 atoms): 4 s on one shared H100.", "search for poses with the learned potential PET-MAD-S 1.6.0 and D3 (105 atoms): 237 s on 16 vCPUs (Intel Xeon).", "r²SCAN+rVV10 first steps from several poses in the DFT code, 2 runs (105 atoms): 521 to 1,553 s each on 16 vCPUs (AMD EPYC).", "r²SCAN+rVV10 relaxation, 2 runs (105 atoms): 291 to 373 s each on 16 vCPUs (AMD EPYC, Intel Xeon).", "r²SCAN+rVV10 forces at displaced structures, for vibrations, in the DFT code (105 atoms): 988 s on 16 vCPUs (AMD EPYC).", "r²SCAN+rVV10 single point (105 atoms): 1,470 s on 32 vCPUs (AMD EPYC).", "run in the DFT code that needed more memory: 706 s on 16 vCPUs (AMD EPYC).", "rev-vdW-DF2 relaxation (105 atoms): 427 s on 8 vCPUs (AMD EPYC).", "rev-vdW-DF2 single point (105 atoms): 304 s on 16 vCPUs (Intel Xeon).", "vdW-DF2 relaxation (105 atoms): 223 s on 16 vCPUs (AMD EPYC).", "vdW-DF2 single point (105 atoms): 191 s on 16 vCPUs (AMD EPYC).", "RPBE relaxation (105 atoms): 649 s on 8 vCPUs (Intel Xeon).", "RPBE single point (105 atoms): 319 s on 16 vCPUs (Intel Xeon)."]}